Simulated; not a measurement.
{"formula": "Na2SnIr2S6", "space_group": "C2/m", "property": "Mössbauer parameters", "of": {"nucleus": "119Sn"}, "method": {"name": "r²SCAN", "program": "dft", "known_error": "In our tests its isomer shifts missed 27 measured ones by 0.12 mm/s on average, and its splittings were typically a quarter off, and too large for tin(II)."}, "notes": ["The parameters are for atoms at rest. Velocities are for the γ ray of 23.87 keV. The splitting has the sign of eQVzz, for the excited level's tabulated quadrupole moment Q of −132 mb (Stone, IAEA, INDC(NDS)-0833, 2021).", "The isomer shift is against CaSnO₃ or SnO₂, from the density at the nucleus by a straight line that is fitted to the measured shifts of 27 sites. How well it ranks similar crystals hasn't been tested.", "Spin–orbit coupling is left out, which can move the gradients at and beside Sn and Ir. In our tests it moved some heavy elements' by next to nothing, and Bi's in Bi₂Se₃ by over half.", "The remaining notes are on the crystal's structure and ground state.", "The gap in r²SCAN is typically 20 to 30% too narrow, by our tests.", "With spin–orbit coupling a gap in r²SCAN is usually too narrow, so it needn't be nearer the real one than the gap without."], "structure": {"cell": {"a": 6.256, "b": 10.991, "c": 6.859, "beta": 107.6}, "sites": [["Na", "4g", 0, 0.1627, 0], ["Sn", "2c", 0, 0, 0.5], ["Ir", "4h", 0, 0.3328, 0.5], ["S", "4i", 0.29, 0, 0.3053], ["S", "8j", 0.24, 0.179, 0.6937]], "relaxed_in": "r²SCAN", "starting_structure": "a calculated one from the Alexandria database"}, "values": {"sites": {"Sn": {"isomer_shift_mm_per_s": 1.74, "quadrupole_splitting_mm_per_s": -0.78, "Vzz_1e21_V_per_m2": 9.14, "asymmetry": 0.42, "Vzz_axis": "at 74° to its shortest bond (to S)"}}}, "ground_state": {"method": "r²SCAN", "program": "dft", "energy_above_hull_meV_per_atom": 0, "magnetic_order": "none"}, "notes_on_the_results": {"notes": ["By Löwdin's projections, Sn's valence shell holds 1.31 s and 1.91 p electrons, of which the p orbital along the axis of Vzz holds 0.61 electrons, and the two across it 0.65 each on average. These counts move charge from anions to cations, so they compare only between sites with like neighbours, and to about 0.03 electron. In our tests an imbalance of under 0.2 electron followed the gradient poorly. In a few test crystals an s electron was worth about +3.6 mm/s of shift, and a p electron −0.4."]}, "run_times": {"this_property": ["r²SCAN single point with electric field gradients (11 atoms, 180 k-points): 25 s on 4 vCPUs (Intel Xeon).", "r²SCAN single point (11 atoms, 180 k-points): 23 s on 4 vCPUs (Intel Xeon).", "Together these used 3.2 vCPU-minutes."]}}